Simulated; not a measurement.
{"formula": "Al2S3", "space_group": "I4_1/amd", "property": "point defect", "of": {"defect": "interstitial Al"}, "method": {"name": "DD-RSH-CAM supercell at one k-point, with the atoms held where r²SCAN left them after a search in PBEsol, and corrected for its size", "program": "VASP 6.6.1, with our DFT code for the band gap and the permittivities, and pydefect 0.10.1 for the correction"}, "notes": ["Charges from +3 to +1 were calculated, in a supercell of 80 atoms whose images lie 10.0 Å apart. There, at one mean-value k-point, away from Γ, VASP relaxed ten defect structures with PBEsol, and then, with r²SCAN, the best at each charge that the defect held. A relaxation stops, often at its first step in the second functional, once it is predicted to gain under 4 meV more in the first or 8 meV in the second, and that gain is counted. One that runs out of steps may have up to 50 meV left. The size correction (after Kumagai and Oba) uses a static permittivity of 10.2 to 10.7 by axis.", "Only its likeliest places were calculated, so a lower one may have been missed. Only the nearest neighbours are listed, so longer bonds may be left out.", "The remaining notes are on the crystal's structure and ground state.", "The gap in r²SCAN is typically 20 to 30% too narrow, by our tests."], "caution": "Some of these results are doubtful; see the notes after them.", "structure": {"origin_choice": 2, "cell": {"a": 7.049, "c": 29.966}, "sites": [["Al", "8c", 0, 0, 0], ["Al", "8e", 0, 0.25, 0.2047], ["Al", "16h", 0, 0.0204, 0.6683], ["S", "16h", 0, 0.0072, 0.7496], ["S", "16h", 0, 0.013, 0.078], ["S", "16h", 0, 0.0192, 0.4131]], "relaxed_in": "r²SCAN", "starting_structure": "a calculated one from the Materials Project"}, "values": {"host_band_gap_eV": 3.07, "stable_charges": null, "transition_levels": [{"charges": "+3/+1", "above_valence_band_eV": 2.26, "below_conduction_band_eV": 0.81}, {"charges": "+1/0", "above_valence_band_eV": null, "below_conduction_band_eV": null}]}, "ground_state": {"method": "r²SCAN", "program": "our DFT code", "energy_above_hull_meV_per_atom": 0, "magnetic_order": "none"}, "notes_on_the_results": {"notes": ["VASP then ran DD-RSH-CAM on three of the defect's structures and on the perfect cell, with the atoms held. Those are the states that were stable in r²SCAN or might become so, and the hybrid hasn't tested any other charge. The valence-band top is the perfect cell's highest level, moved by r²SCAN's step from its k-point to the true top, and the gap of 3.1 eV is DD-RSH-CAM's by our DFT code. DD-RSH-CAM's share of exact exchange falls from 100% at short range to 18% at long range, which is the inverse of the crystal's electronic permittivity, and is half way between at 0.4 Å.", "The study in r²SCAN has these doubts. No charge more negative than +1 was calculated. The defect may rearrange again to take more carriers, so which of those are stable isn't known. The hybrid ran only on its structures, so a level beside a charge of 0 isn't settled here either.", "As the Fermi level rises through the gap, the defect's charge seems to go from +3 to +1, then 0. (+3/+1) lies 2.26 eV above the valence-band top and 0.81 eV below the conduction-band bottom. It takes more than one electron at once (negative U), and there the charge +2 lies 0.56 eV higher. (+1/0) is shallow: no supercell had that charge, and a hydrogen-like model with a calculated band mass of 0.39 free-electron masses binds it by roughly 0.048 eV. No negative state was found to be stable in the gap.", "Counting from the valence-band top, the study from r²SCAN's energies, in HSE06's gap of 2.6 eV, has (+3/+1) at 2.04 eV; (+1/0) shallow, about 0.048 eV from the conduction-band bottom by a hydrogen-like model. That puts (+3/+1) 0.54 eV below HSE06's conduction-band bottom. Not all of that study's levels are settled.", "At a charge of +3, it has 4 S at 2.27 Å. At a charge of +1, it has 3 S at 2.28 Å and 1 Al at 2.59 Å.", "No run was made at a charge of 0, so a deeper state there isn't ruled out. No run was made at a negative charge, since the search stops where PBEsol shows no level of the defect's own for more electrons, so such a state isn't ruled out."], "on_the_method": {"known_error": "This sort of defect wasn't checked systematically, but donors' levels deeper than 0.1 eV were 0.4 eV from measured ones on average, and anion vacancies' 0.2 eV."}}, "run_times": {"this_property": ["Our DFT code, r²SCAN DFPT permittivity and Born charges with their ground state (40 atoms, 25 k-points, further k-points of its own for the field's response): 43 s on 16 vCPUs (AMD EPYC).", "Our DFT code, RPA@r²SCAN dielectric matrix at one q-point with its ground state (40 atoms, 9 k-points, 3,105 empty bands, 100 eV screening cutoff): 8.8 min on 16 vCPUs (AMD EPYC).", "Our DFT code, DD-RSH-CAM single point (40 atoms, 25 k-points): 1.7 min on 32 vCPUs (Intel Xeon).", "Our DFT code, DD-RSH-CAM's screened stand-in single point with band energies (40 atoms, 25 k-points, bands at 1 k-point): 2.9 min on 32 vCPUs (Intel Xeon).", "Our DFT code, r²SCAN single point (40 atoms, 25 k-points): 17 s on 4 vCPUs (AMD EPYC).", "Our DFT code, HSE06 single point with band energies (40 atoms, 25 k-points, bands at 1 k-point): 2.5 min on 32 vCPUs (AMD EPYC).", "Our DFT code, r²SCAN single point with band energies (40 atoms, 25 k-points, bands at 4 k-points): 9 s on 16 vCPUs (AMD EPYC).", "Our DFT code, r²SCAN DFPT Γ-point phonons, permittivity and Born charges with their ground state (40 atoms, 25 k-points, further k-points of its own for the field's response): 2.0 min on 16 vCPUs (AMD EPYC).", "pydefect, finite-size charge corrections, 16 runs: 2 to 6 s each on 4 vCPUs, summing to 41 s.", "Its runs, timed or not, include those on the perfect crystal, and the semilocal search for the defect's structures."]}}